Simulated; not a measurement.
{"formula": "CoSn", "space_group": "C2/m", "property": "relaxed structure and formation energy", "method": {"name": "r²SCAN", "program": "dft", "known_error": "On magnetic metals in our tests, it missed measured formation enthalpies by 0.08 eV per atom and volumes by 2% on average. Its competing phases and elements may have used one too. Put on one zero, their energies agreed within 0.13 meV per atom in nine of ten, but about one magnetic run in fifty ended in another state."}, "notes": ["A learned potential took the relaxation's first steps, and DFT finished it. No distortion of lower symmetry was looked for, except any that an order of spins or orbitals brings, so the crystal may be unstable against one.", "The values with spin–orbit coupling rest on a further run, with no atom moved and the spins started along c. All the others leave it out.", "The hull is built from a list of measured and predicted phases of these elements, in the same method. Most of those were relaxed by a learned potential and then loosely by DFT, which in a few left the potential's cell as it was.", "In our tests the cohesive energies of 22 transition metals missed by 0.4 eV per atom on average, and a compound carries its elements' errors in proportion.", "The states at the Fermi level are averaged over about 0.1 eV.", "A label such as Co1 counts that element's sites, in the structure's order.", "The formation energy is relative to ferromagnetic fcc Co (lower in r²SCAN than its usual form) and grey Sn.", "r²SCAN puts the magnetic metals Cr, Fe and Co too low in energy beside many of their compounds, so one that has been made can seem unstable, most of all where that element is among its competing phases. In our tests, the formation energies of CoSb, Co₂P, Zr₂Co, HfCo₂, FeGe, FeSi and Cr₃Si lay about 0.1 to 0.2 eV per atom above measured ones, but those of Pt's alloys with Cr or Fe (CrPt₃, FePt, FePt₃ and Fe₃Pt) lay about as far below. r²SCAN puts grey tin, the reference for Sn, about 0.1 eV per atom too far below white tin, the metal (against the real difference in Mehl et al., arXiv:2010.07168). So a metal's formation energy can be about 0.1 eV too high for each Sn atom, as our fit to measured intermetallics also finds, with a wide scatter. That changes its energy above the hull only where elemental Sn is a competing phase.", "r²SCAN can give a metal moments that are too large, or that the real one lacks, and can choose the wrong order."], "caution": "Some of these results are doubtful; see the notes after them.", "structure": {"cell": {"a": 12.673, "b": 4.082, "c": 5.228, "beta": 102.58}, "sites": [["Co", "2a", 0, 0, 0], ["Co", "2c", 0, 0, 0.5], ["Co", "4i", 0.2122, 0, 0.3616], ["Sn", "4i", 0.1772, 0, 0.8367], ["Sn", "4i", 0.4278, 0, 0.7072]], "relaxed_in": "r²SCAN", "before_relaxation": {"source": "a calculated one from the Alexandria database", "space_group": "C2/m", "cell": {"a": 12.56, "b": 4.108, "c": 5.226, "beta": 100.97}, "sites": [["Co", "2a", 0, 0, 0], ["Co", "2c", 0, 0, 0.5], ["Co", "4i", 0.1988, 0, 0.3316], ["Sn", "4i", 0.1808, 0, 0.8197], ["Sn", "4i", 0.4256, 0, 0.7089]]}}, "values": {"formation_energy_eV_per_atom": 0.09, "energy_above_hull_meV_per_atom": 90, "cohesive_energy_eV_per_atom": 3.9, "band_gap_eV": 0.0, "states_at_fermi_level_per_eV_per_atom": 0.44, "unenhanced_sommerfeld_coefficient_mJ_per_K2_per_mol_of_atoms": 1.03, "density_g_per_cm3": 8.94, "volume_Å3_per_atom": 16.5, "magnetic_order": "antiferromagnetic", "kind_of_order_is_decided_in_this_method": false, "net_moment_μB_per_formula_unit": 0.0, "formation_energy_with_spin_orbit_eV_per_atom": 0.092, "band_gap_with_spin_orbit_eV": 0.0, "states_at_fermi_level_with_spin_orbit_per_eV_per_atom": 0.44, "dimensions_of_bonding": 3, "is_polar": false, "nearest_neighbours_Å": {"Co–Sn": 2.53, "Co–Co": 2.56}, "neighbours": {"Co1": "6 Sn (2 at 2.57 and 4 at 2.60 Å) and 4 Co (2 at 2.61 and 2 at 2.93 Å)", "Co2": "6 Sn (2 at 2.53 and 4 at 2.57 Å) and 4 Co (2 at 2.61 and 2 at 2.93 Å)", "Co3": "4 Co (2 at 2.56 and 2 at 2.93 Å) and 7 Sn at 2.62 to 2.93 Å", "Sn1": "6 Co at 2.53 to 2.80 Å and 2 Sn at 3.02 Å", "Sn2": "7 Co at 2.57 to 2.93 Å and 2 Sn at 3.13 and 3.21 Å"}, "lowest_mixture_of_other_formulas": [{"formula": "Co", "share_of_atoms": 0.5}, {"formula": "Sn", "share_of_atoms": 0.5}], "energy_above_that_mixture_meV_per_atom": 90}, "measured": ["Measured on CoSn (P6/mmm): band gap 0 eV (metallic, no gap).", "Measured on CoSn (P6/mmm): formation enthalpy -0.156 eV/atom (298 K).", "Measured on CoSn (P6/mmm): formation enthalpy -7 kcal/mol (298 K)."], "notes_on_the_results": {"notes": ["Another structure of this formula, one from the Materials Project in space group P6/mmm, lies 24 meV per atom below the crystal. That structure has a formation energy of 0.065 eV per atom and 16.6 Å³ per atom, and is listed with 6 atoms in its primitive cell. On its own mesh of k-points, that structure's gap is zero in r²SCAN. The Materials Project or the COD lists a sample in that space group.", "The magnetic order is undecided, since the lowest states are too close to rank with confidence.", "In its magnetic order, a distortion strains the crystal by up to 0.6% and shifts atoms by up to 0.08 Å, which is averaged out in the structure that is given."]}, "run_times": {"relaxation_and_ground_state": ["The learned potential PET-OMat, first guess at the structure, which DFT may not use (8 atoms): 9 s on 4 vCPUs (AMD EPYC).", "r²SCAN single point, 5 runs (8 atoms): from 12 s (270 k-points, light settings) to 28 s (270 k-points, spin-polarised, light settings) on 4 vCPUs (AMD EPYC), summing to 1.8 min.", "r²SCAN single point, 12 runs (spin-polarised): from 15 s (8 atoms, 288 k-points, light settings) to 75 s (16 atoms, 384 k-points) on 16 vCPUs (AMD EPYC), summing to 6.0 min.", "r²SCAN relaxation, 3 runs (spin-polarised): from 35 s (8 atoms, 288 k-points, 10 steps) to 63 s (16 atoms, 160 k-points, 10 steps) on 16 vCPUs (AMD EPYC), summing to 2.4 min.", "r²SCAN single point, 3 runs (8 atoms, 270 k-points, spin-polarised, light settings): 79 s to 2.8 min each on 4 vCPUs (AMD EPYC), summing to 5.7 min.", "r²SCAN single point, 2 runs (16 atoms, spin-polarised, light settings): 31 s (140 k-points) and 7.0 min (144 k-points) on 16 vCPUs (AMD EPYC).", "r²SCAN relaxation, with its SCF unconverged (16 atoms, 160 k-points, spin-polarised): 3.5 min on 16 vCPUs (AMD EPYC).", "r²SCAN relaxation (16 atoms, 160 k-points, spin-polarised, 8 steps): 18 min on 32 vCPUs (AMD EPYC).", "r²SCAN relaxation (8 atoms, 315 k-points, spin-polarised, 7 steps): 4.2 min on 16 vCPUs (AMD EPYC).", "r²SCAN single point with band energies, 2 runs (16 atoms, 384 k-points, bands at 233 k-points, spin-polarised): 86 s to 1.7 min each on 16 vCPUs (AMD EPYC).", "r²SCAN single point with density of states (16 atoms, 72 k-points, 576-point k-mesh for the density of states, spin-polarised): 39 s on 16 vCPUs (AMD EPYC).", "r²SCAN+SOC single point with density of states (16 atoms, 72 k-points, 576-point k-mesh for the density of states): 24 min on 16 vCPUs (AMD EPYC).", "Together these used 24 vCPU-hours."]}}